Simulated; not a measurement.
{"formula": "NiNpSn2O8", "space_group": "Cmmm", "property": "magnetic ground state among collinear orders", "method": {"name": "r²SCAN+U (U = 2.4 eV on Ni and 1 eV on Np)", "program": "dft", "known_error": "On oxides and halides with a U in our tests, it told rightly whether a magnet has a net moment or is an antiferromagnet in 158 of 184, missed measured ordered moments by 0.3 μB on average, and gave an order to 10 of 11 that really have none."}, "notes": ["The moments are spins alone, and a site's is that within a sphere whose radius is about 0.4 of its atom's shortest bond.", "A label such as O3 counts that element's sites, in the structure's order.", "The values with spin–orbit coupling rest on a further run, with no atom moved and the spins started along c. All the others leave it out. A small change in an actinide's spin doesn't show that the coupling matters little.", "The moments on neptunium are the spins alone, without the orbital moment, which opposes the spin and is usually as large or larger. The real moments on neptunium, and their order, may be quite different, or they may vanish.", "In our tests on oxides, the gap in r²SCAN with a U missed measured ones by 0.5 eV on average, and was about as often too wide as too narrow.", "With spin–orbit coupling a gap in r²SCAN+U is usually too narrow, so it needn't be nearer the real one than the gap without."], "caution": "Some of these results are doubtful; see the notes after them.", "values": {"magnetic_order": "antiferromagnetic", "kind_of_order_is_decided_in_this_method": true, "net_moment_μB_per_formula_unit": 0.0, "site_moments_μB": {"Ni": [1.72, -1.72], "Np": [1.02, -1.02], "O3": [0.09, -0.09]}, "with_spin_orbit": {"sizes_of_spin_moments_μB": {"Ni": 1.72, "Np": 0.95}}, "without_it_on_the_same_k_points": {"sizes_of_spin_moments_μB": {"Ni": 1.72, "Np": 1.02}}, "list_of_orders": [{"order": "the ground state's order (spins opposed in all of the Ni–Np pairs at 3.13 Å and half of the Ni–Ni pairs at 4.88 Å)", "energy_meV_per_magnetic_atom": -4.1}, {"order": "spins opposed in half of the Ni–Np pairs at 3.13 Å and half of the Ni–Ni pairs at 4.88 Å", "energy_meV_per_magnetic_atom": -3.0}, {"order": "spins opposed in none of the Ni–Np pairs at 3.13 Å and half of the Ni–Ni pairs at 4.88 Å", "energy_meV_per_magnetic_atom": -2.3}, {"order": "Ni opposed to Np (spins opposed in all of the Ni–Np pairs at 3.13 Å and none of the Ni–Ni pairs at 4.88 Å)", "energy_meV_per_magnetic_atom": -0.8}, {"order": "parallel spins", "energy_meV_per_magnetic_atom": 0}]}, "structure": {"cell": {"a": 6.891, "b": 6.904, "c": 6.26}, "sites": [["Ni", "2a", 0, 0, 0], ["Np", "2d", 0, 0, 0.5], ["Sn", "4l", 0, 0.5, 0.2402], ["O", "4i", 0, 0.3031, 0], ["O", "4j", 0, 0.3132, 0.5], ["O", "8o", 0.1944, 0, 0.2585]], "relaxed_in": "r²SCAN+U (U = 2.4 eV on Ni and 1 eV on Np)", "starting_structure": "a calculated one from the Alexandria database"}, "ground_state": {"method": "r²SCAN+U", "program": "dft", "energy_above_hull_meV_per_atom": 47}, "notes_on_the_results": {"notes": ["By their coarse meshes of k-points, the list's energies can be several meV off.", "Spins are opposed in all of the Ni–Np pairs at 3.13 Å. The spins form alternating (112) layers, 2.6 Å apart.", "This is the lowest state found from ten collinear starts. The list's distances and energies, per Ni or Np atom, are from rougher runs with fewer k-points, on the structure relaxed from parallel spins. With the two compared states relaxed and with the full k-points, this state lies 4.2 meV per Ni or Np atom below parallel spins. The list leaves out further states, from −1.9 up.", "The electrons with a U may settle in several states, and this is the lowest that a search found in this cell."]}}